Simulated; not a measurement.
{"formula": "Au4Ga3", "space_group": "I4/mmm", "property": "relaxed structure and formation energy", "method": {"name": "r²SCAN", "program": "dft", "known_error": "On alloys and other crystals with few anions or none in our tests, it missed measured formation enthalpies by 0.05 eV per atom and volumes by 1.5% on average. Its competing phases and elements may have used any of our builds. Put on one zero, their energies agreed within 0.13 meV per atom in nine of ten, but about one magnetic run in fifty ended in another state."}, "notes": ["A learned potential took the relaxation's first steps, and DFT finished it. No distortion of lower symmetry was looked for, except any that an order of spins or orbitals brings, so the crystal may be unstable against one.", "The values with spin–orbit coupling rest on a further run, with no atom moved. All the others leave it out.", "The hull is built from a list of measured and predicted phases of these elements, in the same method. Most of those were relaxed by a learned potential and then loosely by DFT, which in a few left the potential's cell as it was.", "In our tests the cohesive energies of 22 transition metals missed by 0.4 eV per atom on average, and a compound carries its elements' errors in proportion.", "The states at the Fermi level are averaged over about 0.1 eV.", "A label such as Au1 counts that element's sites, in the structure's order.", "The formation energy is relative to fcc Au and α-Ga.", "Our list of phases has no other structure of this formula, so none was compared."], "structure": {"cell": {"a": 3.611, "c": 18.641}, "sites": [["Au", "4e", 0, 0, 0.1541], ["Au", "4e", 0, 0, 0.4279], ["Ga", "2a", 0, 0, 0], ["Ga", "4e", 0, 0, 0.292]], "relaxed_in": "r²SCAN", "before_relaxation": {"source": "a calculated one from the Alexandria database", "space_group": "I4/mmm", "cell": {"a": 3.634, "c": 19.034}, "sites": [["Au", "4e", 0, 0, 0.1538], ["Au", "4e", 0, 0, 0.4279], ["Ga", "2a", 0, 0, 0], ["Ga", "4e", 0, 0, 0.2915]]}}, "values": {"formation_energy_eV_per_atom": -0.137, "energy_above_hull_meV_per_atom": 59, "cohesive_energy_eV_per_atom": 3.31, "band_gap_eV": 0.0, "states_at_fermi_level_per_eV_per_atom": 0.21, "unenhanced_sommerfeld_coefficient_mJ_per_K2_per_mol_of_atoms": 0.5, "density_g_per_cm3": 13.63, "volume_Å3_per_atom": 17.36, "magnetic_order": "none", "formation_energy_with_spin_orbit_eV_per_atom": -0.145, "band_gap_with_spin_orbit_eV": 0.0, "states_at_fermi_level_with_spin_orbit_per_eV_per_atom": 0.21, "dimensions_of_bonding": 3, "is_polar": false, "nearest_neighbours_Å": {"Au–Ga": 2.53}, "neighbours": {"Au1": "6 Ga (1 at 2.57, 4 at 2.74 and 1 at 2.87 Å) and 4 Au at 2.98 Å", "Au2": "5 Ga (1 at 2.53 and 4 at 2.88 Å) and 5 Au (1 at 2.69 and 4 at 2.98 Å)", "Ga1": "10 Au (2 at 2.87 and 8 at 2.88 Å)", "Ga2": "6 Au (1 at 2.53, 1 at 2.57 and 4 at 2.74 Å) and 4 Ga at 2.99 Å"}, "lowest_mixture_of_other_formulas": [{"formula": "Au3Ga2", "space_group": "Pnma", "share_of_atoms": 0.714, "formation_energy_eV_per_atom": -0.187, "structure_is_from": "Alexandria"}, {"formula": "AuGa", "space_group": "Pnma", "share_of_atoms": 0.286, "formation_energy_eV_per_atom": -0.219, "structure_is_from": "the Materials Project"}], "energy_above_that_mixture_meV_per_atom": 59}, "notes_on_the_results": {"notes": ["The relaxed crystal is itself among the listed phases, one from Alexandria.", "No lower state came from starting with parallel spins."]}, "run_times": {"relaxation_and_ground_state": ["The learned potential PET-MAD, first guess at the structure, which DFT may not use (7 atoms): 10 s on 4 vCPUs (Intel Xeon).", "r²SCAN single point, 5 runs (7 atoms): from 7 s (256 k-points, light settings) to 13 s (800 k-points) on 4 vCPUs (AMD EPYC), summing to 48 s.", "r²SCAN relaxation (7 atoms, 288 k-points, 5 steps): 13 s on 4 vCPUs (AMD EPYC).", "r²SCAN single point with band energies (7 atoms, 512 k-points, bands at 184 k-points): 20 s on 4 vCPUs (AMD EPYC).", "r²SCAN single point with density of states (7 atoms, 144 k-points, 1,152-point k-mesh for the density of states): 13 s on 4 vCPUs (AMD EPYC).", "r²SCAN+SOC single point with density of states (7 atoms, 144 k-points, 1,152-point k-mesh for the density of states): 13 s on 16 vCPUs (AMD EPYC).", "Together these used 10 vCPU-minutes."]}}